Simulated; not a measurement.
{"material": "amorphous Zn₇₃In₁₃Hf₉Sn₅ oxide", "family": "amorphous oxide semiconductors", "design": {"base": "Zn", "second": "Sn", "second_percent": 5, "third": "In", "third_percent": 13, "fourth": "Hf", "fourth_percent": 9}, "nominal_atomic_percent": {"Hf": 4.08, "In": 5.9, "O": 54.65, "Sn": 2.27, "Zn": 33.11}, "method": "The learned potential PET-MAD-S 1.6 cooled 6 melts of about 100 atoms (starting temperature 2400 to 2700 K) at 53 to 58 K/ps, with its pressure corrected to DFT's, to 45% of their starting temperature, and then to 300 K in a few ps. r²SCAN+rVV10 then relaxed each glass's atoms and volume at 0 K. Springs kept the hot anions from pairing. So fast a quench leaves more disorder than a real glass has, and the composition may really crystallise or unmix. VASP then calculated the cells in r²SCAN+rVV10 at one k-point, without spin. A cell counts as relaxed if no force is over 0.15 eV/Å. A learned potential proposes how the ions follow a strain or a field, and directions in which it slides are pinned. That can leave one cell's modulus a fifth too high. The moduli are Voigt's averages, an upper bound. Neighbours are counted within 1.32 times the cation's usual distance to its three nearest anions, and their means are over the cations. The mean bond length averages each kind of bond's median. The formation energy is from the elements' crystals and molecules, whose runs had their own cutoff and k-meshes, with no correction. The electrons' responses are plain r²SCAN's. ε∞ is from our DFT code, by perturbation theory on a 3×3×3 mesh, with the cells as VASP had relaxed them. The ions' part of κ is VASP's, with Born charges from a finite field at one k-point. The spectrum is VASP's, of independent electrons on a 3×3×3 mesh, with the empty bands raised by HSE06's shift. Tauc's line is fitted where α is 30,000 to 200,000 per cm, and no gap is given where it ends well below the cells' lowest transitions. The index is at 633 nm, from our DFT code's ε∞, with that spectrum's dispersion.", "check_against_measurements": {"summary": "Against measurements on dense films and bulk glasses of oxides and oxynitrides, this method's mean error, and its root-mean-square error in a change, were: density 1% low and 5% (45 cases); Young's modulus 18% low and 21% (29 cases); index 1% high and 3% (34 cases); dielectric constant κ 3% low and 37% (76 cases); Tauc gap 13% low and 23% (31 cases, and 1 with no value). Over amorphous materials of all sorts, they were 1% high and 2% for 50 bond lengths, and 1% high and 13% for 53 coordination numbers. No formation energy or thermal conductivity was compared. Those cases had ε∞ from VASP's finite field at one k-point, so the index and κ with our DFT code's ε∞ haven't been compared with measurements.", "properties": {"density": {"bar": "met", "least_change_taken_as_resolved": "12%"}, "Young's modulus": {"bar": "missed, with an error in a change of 21% (23% among films), against a bar of 11% and 64% for predicting no change", "least_change_taken_as_resolved": "26%"}, "refractive index": {"bar": "missed, with an error in a change of 4.1% among films, against a bar of 3.5% and 19% for predicting no change", "least_change_taken_as_resolved": "7%"}, "dielectric constant κ": {"bar": "missed, with an error in a change of 37% (45% among films), against a bar of 15% and 90% for predicting no change", "least_change_taken_as_resolved": "57%"}, "mean bond length": {"bar": "missed, with an error in a change of 2.7% among films, against a bar of 2% and 22% for predicting no change", "least_change_taken_as_resolved": "4%"}, "mean coordination number": {"bar": "missed, with an error in a change of 13% (15% among films), against a bar of 10% and 69% for predicting no change", "least_change_taken_as_resolved": "17%"}}}, "density_g_per_cm3": {"mean": 6.42, "standard_error": 0.041, "cells": 6}, "youngs_modulus_gpa": {"mean": 108.654, "standard_error": 2.377, "cells": 6}, "refractive_index": {"mean": 2.123, "standard_error": 0.005, "cells": 4}, "static_dielectric_constant": {"mean": 15.579, "standard_error": 0.564, "cells": 4}, "mean_coordination": {"mean": 4.668, "standard_error": 0.041, "cells": 6}, "mean_bond_length_angstrom": {"mean": 2.033, "standard_error": 0.003, "cells": 6}, "formation_energy_ev_per_atom": {"mean": -1.855, "standard_error": 0.003, "cells": 6}, "reuss_lower_bound_on_youngs_modulus_gpa": 98.758, "neighbours": {"Hf": {"O": {"number": 6.0, "median_distance_angstrom": 2.091}}, "In": {"O": {"number": 5.444, "median_distance_angstrom": 2.149}}, "O": {"Hf": {"number": 0.442, "median_distance_angstrom": 2.091}, "In": {"number": 0.601, "median_distance_angstrom": 2.149}, "Sn": {"number": 0.23, "median_distance_angstrom": 2.083}, "Zn": {"number": 2.607, "median_distance_angstrom": 1.992}}, "Sn": {"O": {"number": 5.769, "median_distance_angstrom": 2.083}}, "Zn": {"O": {"number": 4.293, "median_distance_angstrom": 1.992}}}, "notes_on_the_results": {"remarks": ["HSE06's highest filled and lowest empty levels at Γ, which may be a defect's, lie 2.61, 2.72, 2.71, 2.61 eV apart in the cells. It puts the six levels on each side of the gap 1.24 eV further apart, on average, than r²SCAN does.", "No Tauc gap is given, since the fitted line ends below the cells' lowest transitions.", "The cells' own indices are 2.133, 2.112, 2.130, 2.117, and those cells' mean density is 6.421 g/cm³."]}, "run_times": ["r²SCAN response to a field in our DFT code, 4 runs (99 to 102 atoms): 32 to 37 s each on one H100."]}